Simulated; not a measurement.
{"formula": "LaMg2SnN", "space_group": "P4/mmm", "property": "plasma frequency and Fermi velocity", "method": {"name": "r²SCAN", "program": "The DFT code and BoltzTraP2 26.3.1", "known_error": "In our tests on 28 metals, its plasma frequencies missed the measured ones by 13% in the median and were mostly too high, most of all in the magnets Fe and FeSn, at 1.7 and 2.6 times the measured."}, "notes": ["BoltzTraP2 interpolated the bands from 1210 irreducible k-points. The sums over the Fermi surface are at 300 K, without spin–orbit coupling. The plasma frequency is Drude's, unscreened. All electrons are taken to have one mean free path λ, which isn't calculated. Correlations that make electrons heavier are left out."], "structure": {"cell": {"a": 4.56, "c": 4.985}, "sites": [["La", "1a", 0, 0, 0], ["Mg", "2e", 0, 0.5, 0.5], ["Sn", "1c", 0.5, 0.5, 0], ["N", "1b", 0, 0, 0.5]], "relaxed_in": "r²SCAN", "starting_structure": "a calculated one from the Alexandria database"}, "values": {"plasma_frequency_eV": 1.81, "rms_fermi_velocity_1e5_m_per_s": 6.33, "resistivity_times_mean_free_path_1e-16_ohm_m2": 99.9, "lowest_plasma_frequency_eV": 0.98, "highest_plasma_frequency_eV": 2.11, "resistivity_times_mean_free_path_along_best_axis_1e-16_ohm_m2": 76.5, "resistivity_times_mean_free_path_along_worst_axis_1e-16_ohm_m2": 257}, "ground_state": {"method": "r²SCAN", "program": "dft", "energy_above_hull_meV_per_atom": 96, "magnetic_order": "none"}, "notes_on_the_results": {"notes": ["The plasma frequency is 2.11 eV in the ab plane and 0.98 along c, with a root mean square of 1.81. On their own k-mesh, these sums have 0.065 states per eV and atom at the Fermi level.", "The resistivity times λ is 76.5 × 10⁻¹⁶ Ω m² in the ab plane and 257 along c, with a harmonic mean of 99.9."]}, "run_times": {"this_property": ["r²SCAN single point with band energies, 5 runs (5 atoms, 432 k-points): from 9 s (bands at 80 k-points) to 19 s (bands at 320 k-points) on 4 vCPUs (AMD EPYC), summing to 74 s.", "r²SCAN single point with band energies, 2 runs (5 atoms, 432 k-points): 6 s (bands at 448 k-points) and 9 s (bands at 1,210 k-points) on 16 vCPUs (AMD EPYC).", "BoltzTraP2, band interpolation and Boltzmann transport, 4 runs (5 atoms, 3 bands): from 5 s (80 irreducible k-points) to 16 s (1,210 irreducible k-points) on 4 vCPUs (AMD EPYC), summing to 33 s.", "Together these used 11 vCPU-minutes."]}}